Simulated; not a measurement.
{"formula": "YAu4ZnAl2", "space_group": "R-3m", "property": "Mössbauer parameters", "of": {"nucleus": "197Au"}, "method": {"name": "r²SCAN", "program": "dft", "known_error": "Those of linear gold(I) were 11 to 38% too small, and those of square-planar gold(III) up to 1.9 mm/s off, most of all where the measured one is near zero."}, "notes": ["Spin–orbit coupling is left out, which can move the gradients at and beside Au. In our tests it moved some heavy elements' by next to nothing, and Bi's in Bi₂Se₃ by over half.", "The line was fitted to shifts from −1.47 to +2.45 mm/s, so one outside that range may be further off."], "caution": "Some of these results are doubtful; see the notes after them.", "values": {"sites": {"Au1": {"isomer_shift_mm_per_s": null, "quadrupole_splitting_mm_per_s": 0.06, "Vzz_1e21_V_per_m2": 0.61, "asymmetry": 0, "Vzz_axis": "along c (towards a neighbouring Al)"}, "Au2": {"isomer_shift_mm_per_s": null, "quadrupole_splitting_mm_per_s": 0.78, "Vzz_1e21_V_per_m2": 7.38, "asymmetry": 0, "Vzz_axis": "along c (towards a neighbouring Zn)"}}}, "structure": {"cell": {"a": 4.386, "c": 26.211}, "sites": [["Y", "3a", 0, 0, 0], ["Au", "6c", 0, 0, 0.1315], ["Au", "6c", 0, 0, 0.3967], ["Zn", "3b", 0, 0, 0.5], ["Al", "6c", 0, 0, 0.2424]], "relaxed_in": "r²SCAN", "starting_structure": "a calculated one from the Alexandria database"}, "ground_state": {"method": "r²SCAN", "program": "dft", "energy_above_hull_meV_per_atom": 58, "magnetic_order": "none"}, "notes_on_the_results": {"notes": ["The parameters are for atoms at rest. Velocities are for the γ ray of 77.3 keV. The splitting has the sign of eQVzz, for the ground level's tabulated quadrupole moment Q of +547 mb (Stone, IAEA, INDC(NDS)-0833, 2021). A site's number counts its element's sites in the structure's order.", "At Au1 the isomer shift comes out as +2.40 mm/s.", "At Au1, a coarser mesh of k-points changes the quadrupole splitting by 0.01 mm/s.", "At Au2 the isomer shift comes out as +5.94 mm/s.", "By Löwdin's projections in the DFT code, Au1's d orbitals hold 9.68 electrons, and dxy + dx²−y² − (dxz + dyz)/2 − dz² is 0.00, with z along the axis of Vzz; Au2's d orbitals hold 9.62 electrons, and dxy + dx²−y² − (dxz + dyz)/2 − dz² is −0.05, with z along the axis of Vzz. These counts move charge from anions to cations, so they compare only between sites with like neighbours, and to about 0.03 electron. A positive imbalance makes Vzz more positive, but uneven p orbitals, which aren't counted, often outweigh it.", "The isomer shift is against a source in Pt, from the density at the nucleus by a straight line that is fitted to the measured shifts of 12 sites. It misses those by nearly a fifth of their range, so the shift isn't given as a value."]}, "run_times": {"this_property": ["r²SCAN single point with electric field gradients (8 atoms, 3,200 k-points): 2.5 min on 4 vCPUs (Intel Xeon).", "r²SCAN single point with electric field gradients on a coarser k-mesh as a check (8 atoms, 1,350 k-points): 42 s on 4 vCPUs (Intel Xeon).", "r²SCAN single point (8 atoms, 722 k-points): 25 s on 4 vCPUs (AMD EPYC).", "Together these used 15 vCPU-minutes."]}}